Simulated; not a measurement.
{"formula": "LiIn(IO3)4", "space_group": "P-1", "property": "relaxed structure and formation energy", "method": {"name": "r²SCAN+rVV10", "program": "our DFT code", "known_error": "On layered crystals in our tests, it missed measured formation enthalpies by 0.08 eV per atom and volumes by 1.9% on average. Its competing phases and elements may have used any of our builds. Put on one zero, their energies agreed within 0.13 meV per atom in nine of ten, but about one magnetic run in fifty ended in another state."}, "notes": ["A learned potential took the relaxation's first steps, and DFT finished it. No distortion of lower symmetry was looked for, except any that an order of spins or orbitals brings, so the crystal may be unstable against one.", "The values with spin–orbit coupling rest on a further run, with no atom moved. All the others leave it out. In our tests on six compounds, our DFT code and VASP differed by 0.01 eV per atom on average in the coupling's effect on the formation energy.", "The hull is built from a list of measured and predicted phases of these elements, in the same method. Most of those were relaxed by a learned potential and then loosely by DFT, which in a few left the potential's cell as it was.", "A label such as I1 counts that element's sites, in the structure's order.", "The formation energy is relative to bcc Li, fcc In, solid I₂ and O₂ molecules.", "Our list of phases has no other structure of this formula, so none was compared.", "The gap in r²SCAN+rVV10 is typically 20 to 30% too narrow, by our tests."], "values": {"formation_energy_eV_per_atom": -0.773, "energy_above_hull_meV_per_atom": 0, "cohesive_energy_eV_per_atom": 3.23, "band_gap_eV": 3.76, "gap_is_direct": false, "least_direct_gap_eV": 3.78, "density_g_per_cm3": 5.14, "volume_Å3_per_atom": 14.75, "magnetic_order": "none", "formation_energy_with_spin_orbit_eV_per_atom": -0.758, "band_gap_with_spin_orbit_eV": 3.7, "least_direct_gap_with_spin_orbit_eV": 3.71, "dimensions_of_bonding": 2, "is_polar": false, "nearest_neighbours_Å": {"I–O": 1.8, "Li–O": 2.08, "In–O": 2.14}, "neighbours": {"Li": "6 O (2 at 2.08, 2 at 2.11 and 2 at 2.26 Å) [LiO₆ octahedron, angles 80 to 100°]", "In": "6 O (4 at 2.14 and 2 at 2.16 Å) [InO₆ octahedron, angles 82 to 98°]", "I1": "3 O (1 at 1.81, 1 at 1.83 and 1 at 1.86 Å) [IO₃ trigonal pyramid]", "I2": "4 O (3 at 1.80 to 1.85 and 1 at 2.50 Å) [IO₃ trigonal pyramid]", "O1 and O4": "1 I at 1.83 to 1.86 Å, 1 Li at 2.08 to 2.26 Å and 1 In at 2.14 to 2.16 Å", "O2": "2 I at 1.83 and 2.50 Å (138° apart)", "O3": "1 I at 1.81 Å", "O5": "1 I at 1.85 Å and 1 In at 2.14 Å (I–O–In 133°)", "O6": "1 I at 1.80 Å and 1 Li at 2.11 Å"}, "shortest_distances_of_other_pairs_Å": {"Li–In": 3.23}, "lowest_mixture_of_other_formulas": [{"formula": "In(IO3)3", "space_group": "R-3", "share_of_atoms": 0.722, "formation_energy_eV_per_atom": -0.663, "structure_is_from": "the Materials Project"}, {"formula": "LiIO3", "space_group": "P6_3", "share_of_atoms": 0.278, "formation_energy_eV_per_atom": -1.052, "structure_is_from": "the Materials Project"}], "energy_above_that_mixture_meV_per_atom": -2}, "measured": ["Measured: band gap 4.27 eV (optical diffuse reflectance)."], "structure": {"cell": {"a": 4.829, "b": 6.463, "c": 8.531, "alpha": 85.91, "beta": 89.75, "gamma": 88.94}, "sites": [["Li", "1a", 0, 0, 0], ["In", "1c", 0, 0.5, 0], ["I", "2i", 0.013, 0.7988, 0.6577], ["I", "2i", 0.4913, 0.7227, 0.2625], ["O", "2i", 0.1436, 0.7661, 0.8626], ["O", "2i", 0.2097, 0.0327, 0.6043], ["O", "2i", 0.2441, 0.6144, 0.5727], ["O", "2i", 0.2536, 0.2665, 0.8962], ["O", "2i", 0.2827, 0.5123, 0.1913], ["O", "2i", 0.2788, 0.9384, 0.1878]], "relaxed_in": "r²SCAN+rVV10", "before_relaxation": {"source": "a calculated one from the Materials Project", "space_group": "P-1", "cell": {"a": 4.978, "b": 6.592, "c": 8.696, "alpha": 84.87, "beta": 89.19, "gamma": 89.33}, "sites": [["Li", "1a", 0, 0, 0], ["In", "1c", 0, 0.5, 0], ["I", "2i", 0.0201, 0.8045, 0.6562], ["I", "2i", 0.4895, 0.7175, 0.261], ["O", "2i", 0.1426, 0.7672, 0.8619], ["O", "2i", 0.2103, 0.0402, 0.6017], ["O", "2i", 0.2444, 0.6236, 0.5708], ["O", "2i", 0.2578, 0.2689, 0.898], ["O", "2i", 0.2746, 0.5122, 0.1935], ["O", "2i", 0.2824, 0.9346, 0.1943]]}}, "notes_on_the_results": {"notes": ["Through its 6 O, Li shares edges with 2 In, and corners with 6 I. Through its 6 O, In shares edges with 2 Li, and corners with 6 I. Through its 3 O, I1 shares corners with 1 Li, 1 In and 1 I (I–O–I 138°). Through its 4 O, I2 shares corners with 2 Li, 2 In and 1 I (I–O–I 138°).", "The strongest bonds, judged by their lengths, form layers, and the shortest contact between those is I–O at 2.64 Å.", "The relaxed crystal is itself among the listed phases, one from the Materials Project, and the Materials Project or the COD lists a sample in its space group.", "No moments survive from a start with parallel spins.", "The band gap is indirect, from the zone-boundary point k = (0.5, 0.5, 0) to a point near k = (0.42, 0.4, −0.12). At their nearest, the two edges' k-points lie 0.16 Å⁻¹ apart. The least direct gap lies at a point near k = (0.43, 0.43, −0.11). Here k is in the reciprocal axes of the conventional cell."]}, "run_times": {"relaxation_and_ground_state": ["The learned potential PET-MAD, first guess at the structure, which DFT may not use (18 atoms): 11 s on 4 vCPUs (AMD EPYC).", "Our DFT code, r²SCAN+rVV10 single point (18 atoms, 36 k-points, spin-polarised): 10 s on 16 vCPUs (AMD EPYC).", "Our DFT code, r²SCAN+rVV10 single point (18 atoms, 24 k-points): 11 s on 4 vCPUs (AMD EPYC).", "Our DFT code, r²SCAN+rVV10 relaxation, 2 runs (18 atoms): 16 s (144 k-points, 2 steps) and 17 s (36 k-points, 11 steps) on 16 vCPUs (AMD EPYC).", "Our DFT code, r²SCAN+rVV10 single point with band energies, 4 runs (18 atoms, 36 k-points): from 6 s (bands at 15 k-points) to 12 s (bands at 156 k-points) on 16 vCPUs (AMD EPYC), summing to 33 s.", "Our DFT code, r²SCAN+rVV10+SOC single point with band energies (18 atoms, 24 k-points, bands at 15 k-points): 18 s on 16 vCPUs (AMD EPYC).", "Together these used 27 vCPU-minutes."]}}